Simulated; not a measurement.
{"title": "CBr₄(g) → CBr₃* + Br*, at two bonded surface atoms (bare Al and bare As) on AlAs(110)", "sort": "dissociative adsorption", "process": "epitaxy on AlAs from the vapour, or its doping, pretreatment or contamination", "equation": "CBr₄(g) → CBr₃* + Br*", "surface": "AlAs(110): unreconstructed, and the face of cleavage rather than the usual one of growth. It is clean. The site is two bonded surface atoms (Al and As), which are bare. In the equation, * marks a group on the surface.", "molecules": ["carbon tetrabromide"], "series": [{"series": "dissociative adsorption, as the crystal changes (reaction: CBr₄(g) → CBr₃* + Br*; face: (110); cover of the other sites: none; site: two bonded surface atoms)", "what_changes": "the crystal", "here": "AlAs, at two bonded surface atoms (bare Al and bare As)"}, {"series": "dissociative adsorption, as the reaction changes (crystal: AlAs; face: (110); cover of the other sites: none; at two bonded surface atoms (bare Al and bare As))", "what_changes": "the reaction", "here": "CBr₄(g) → CBr₃* + Br*"}, {"series": "dissociative adsorption, as the face changes (reaction: CBr₄(g) → CBr₃* + Br*; crystal: AlAs; cover of the other sites: none)", "what_changes": "the face", "here": "(110), at two bonded surface atoms (bare Al and bare As)"}], "method": {"slab": "The slab has 5 atomic layers, and was built at the bulk's r²SCAN+rVV10 lattice constants. Its lowest layer is held, as is the underside's ending of H. The top's reconstruction and cover were chosen, and weren't tested against others. For this record DFT relaxed all but the 24 held atoms of the slab's 72 (Al₃₀As₃₀H₁₂), in a periodic cell of 12.02 by 11.33 Å at 90° (1.36 nm²) that is 27.5 Å high.", "dft": "Plane-wave PAW DFT in our DFT code, with a cutoff of 510 eV (around which the plane waves fade out), a 2×2 mesh of k-points shifted from Γ by 0.5 and 0.5 of a step, Gaussian smearing of 0.02 eV and a dipole correction. Each gas is one molecule in a box, at the same cutoff. Structures were converged on r²SCAN+rVV10's own forces, to 0.03 eV/Å unless a doubt says otherwise, by our optimiser, in which a learned potential only chooses the next point. Each energy is then a single point with a search for lower electronic states, magnetic ones included. The values in HSE06-D3(BJ), rev-vdW-DF2, RPBE and ωB97M-V are such single points on r²SCAN+rVV10's structures, and not those methods' own minima or saddles. RPBE has no dispersion term, so can put a state that dispersion binds, as it does a large adsorbed molecule, far too high.", "search": "Paths were searched with the potential PET-MAD (PET-MAD-S 1.6, learned from r²SCAN without spin), with D3(BJ) added. From 2 choices of reacting atoms it relaxed 324 poses with the bonds half made, tried to climb from 3 of them to saddles, and drove the bonds from 30 other starts, and found 7 paths, repeats included. The choices were of these sorts: CBr₃ goes to the Al atom and Br to the As atom; CBr₃ goes to the As atom and Br to the Al atom. One of the lowest paths was then tried in DFT. A path, or another reaction altogether, may exist.", "zero_point_terms": "They are harmonic, from the vibrations of 11 atoms at and around the reacting bonds, with all the others held. Each is for r²SCAN+rVV10's own states, and needn't suit a method whose value is between others.", "warnings": "The optimiser's points go through the program's interface for dynamics, which can warn of a trajectory's energy whenever the search jumps to an unrelated structure. A real change of electronic state at a given structure shows against its single point, and is then listed as a doubt."}, "known_errors": ["This sort of step missed our check against measurements. Against 3 measured activation energies of hydrides' and HCl's sticking on Si(001) and Ge(001), with zero-point terms added and the lowest of our mechanisms for each, r²SCAN+rVV10 was off by 0.33 eV on average (98% of their mean size), and too low in each. On the same structures the error was 0.26 eV (77%) in HSE06-D3(BJ), 0.21 eV (62%) in rev-vdW-DF2, 0.19 eV (57%) in RPBE. An apparent activation energy of sticking is only a rough measure of the saddle's energy from the gas.", "In 94 random steps of this kind, a second search with two to four times the tries found a path more than 0.1 eV lower, or one with no barrier, in 6, where barriers averaged 1.0 eV. Six slower ones hadn't ended, and neither search can find a mechanism that wasn't among its routes.", "On our structures, mostly of non-metals, VASP's single points repeated 133 of r²SCAN+rVV10's barriers to 0.008 eV on average (1% of their mean size), and 159 reaction energies to 0.012 eV (1%). A finer k-mesh moved such values by under 0.01 eV on average (under 1%), and by 0.17 eV at most.", "Energies are electronic ones, extrapolated to no smearing, with no zero-point, thermal or entropy terms and no spin–orbit coupling. They hold for this slab and coverage, and the slab's size wasn't varied for this case."], "reacting_bonds": {"where_the_product's_search_began": "CBr₃ goes to the As atom and Br to the Al atom", "bonds_to_form": ["C73–As4", "Br74–Al8"], "bonds_to_break": ["C73–Br74"]}, "outcome": "No path for this step was found, so the barrier is unknown. One search ended thus: “It reacted in another way first.” The product is the lowest that a separate search with the potential found, relaxed by DFT.", "values": [{"quantity": "barrier", "definition": "No path was found.", "eV": null}, {"quantity": "adsorption energy", "definition": "The energy of the adsorbed complex less that of the reactants apart. It's negative where the gas binds, before it reacts. Only places near the reacting sites were searched.", "eV": {"r²SCAN+rVV10": -0.76, "HSE06-D3(BJ)": -0.96, "rev-vdW-DF2": -0.69, "RPBE": 0.31}, "agreement": "The slab's 3 methods with dispersion agree on the sign, and span 0.27 eV, or 36% of r²SCAN+rVV10's value. RPBE, without dispersion, has the opposite sign to r²SCAN+rVV10.", "zero_point_term_to_add_eV": {"r²SCAN+rVV10": 0.0}}, {"quantity": "reaction energy", "definition": "The energy of the surface after the step less that of the reactants apart. It's negative where the step releases energy.", "eV": {"r²SCAN+rVV10": -2.76, "HSE06-D3(BJ)": -3.04, "rev-vdW-DF2": -2.55, "RPBE": -1.31, "ωB97M-V": -2.77}, "agreement": "The slab's 4 methods with dispersion agree on the sign, and span 0.49 eV, or 18% of r²SCAN+rVV10's value. RPBE, without dispersion, has the same sign as r²SCAN+rVV10.", "zero_point_term_to_add_eV": {"r²SCAN+rVV10": 0.01}}], "states": {"about": "All of these are r²SCAN+rVV10's, unless a key names another method. An atom's number is its place in the cell, and a bonded neighbour is any atom within about 1.3 times the sum of the covalent radii, which at a saddle can be a mere contact. Energies count from the surface before the step, with any arriving gas far away. A slab's gap and edges are those of the whole thin slab at its k-points, surface states and underside included, so they aren't the material's own. Those points omit Γ, so they can overstate even the slab's gap, and serve only to compare states. Where a molecule has no bound empty level, its LUMO is a state of its box. The dipole is the whole cell's, and is positive where its positive end is on top.", "in_order": [{"state": "the surface before the step", "is": "a minimum", "bonded_neighbours_Å": {"As4": "Al7 2.41, Al8 2.41, Al16 2.46", "Al8": "As5 2.41, As20 2.41, As4 2.41"}, "bader_charges_e": {"As4": -1.93, "Al8": 1.97}, "gap_eV": {"r²SCAN+rVV10": 1.86, "HSE06-D3(BJ)": 2.21}, "band_edges_from_the_vacuum_eV": {"r²SCAN+rVV10": {"highest_filled": -5.81, "lowest_empty": -3.95}, "HSE06-D3(BJ)": {"highest_filled": -6.01, "lowest_empty": -3.8}}, "dipole_e_Å": 0.06}, {"state": "the arriving gas", "is": "a molecule of CBr₄", "lengths_Å": {"C73–Br74": 1.94}, "bonded_neighbours_Å": {"C73": "Br74 1.94, Br75 1.94, Br77 1.94, Br76 1.94", "Br74": "C73 1.94"}, "bader_charges_e": {"C73": -0.02, "Br74": 0.01}, "homo_lumo_gap_eV": {"r²SCAN+rVV10": 3.76, "HSE06-D3(BJ)": 4.81}}, {"state": "the adsorbed complex", "is": "a minimum off the path, the lowest that was found with the gas whole, which may lie at another site", "energy_eV": -0.76, "lengths_Å": {"C73–Br74": 2.01, "Br75–Al7": 2.76, "Br74–Al8": 2.77}, "bonded_neighbours_Å": {"Al7": "As4 2.41, As6 2.43, As19 2.44, Br75 2.76", "Al8": "As4 2.41, As5 2.43, As20 2.44, Br74 2.77", "C73": "Br76 1.91, Br77 1.93, Br74 2.01, Br75 2.01", "Br74": "C73 2.01, Al8 2.77", "Br75": "C73 2.01, Al7 2.76"}, "bader_charges_e": {"Al7": 2.02, "Al8": 2.02, "C73": -0.03, "Br74": -0.11, "Br75": -0.12, "sum over the atoms from the gas": -0.15}, "gap_eV": {"r²SCAN+rVV10": 0.95, "HSE06-D3(BJ)": 1.55}, "dipole_e_Å": 0.55, "other_bonds_since_the_reactants": "Al7–Br75 formed"}, {"state": "the surface after the step", "is": "a minimum", "energy_eV": -2.76, "lengths_Å": {"C73–As4": 2.02, "Br74–Al8": 2.28, "C73–Br74": 4.37}, "bonded_neighbours_Å": {"As4": "C73 2.02, Al7 2.48, Al16 2.50, Al8 2.62", "Al8": "Br74 2.28, As5 2.43, As20 2.47, As4 2.62", "C73": "Br76 1.92, Br75 1.95, Br77 2.11, As4 2.02", "Br74": "Al8 2.28"}, "bader_charges_e": {"As4": -1.03, "Al8": 2.15, "C73": -0.24, "Br74": -0.81, "sum over the atoms from the gas": -1.31}, "gap_eV": {"r²SCAN+rVV10": 1.22, "HSE06-D3(BJ)": 1.81}, "band_edges_from_the_vacuum_eV": {"r²SCAN+rVV10": {"highest_filled": -5.68, "lowest_empty": -4.46}, "HSE06-D3(BJ)": {"highest_filled": -5.89, "lowest_empty": -4.08}}, "dipole_e_Å": 0.1, "other_bonds_since_the_reactants": "Al1–Br77 formed"}]}, "structures": {"about": "Positions in Å of the reacting groups and the atoms that hold them, with the vacuum along +z. The slab is periodic in its plane, so two bonded atoms may be printed a cell apart. The minima and saddles are r²SCAN+rVV10's.", "the surface before the step": "Al1 0.00 -0.49 14.84; As4 2.01 4.01 15.51; As5 6.01 4.01 15.51; Al7 0.01 5.18 14.84; Al8 4.01 5.18 14.85; Al16 2.00 2.78 13.38; As20 4.01 7.03 13.29", "the surface after the step": "Al1 0.08 -0.28 15.00; As4 1.96 4.13 15.19; As5 6.03 3.96 15.52; Al7 -0.23 5.25 14.85; Al8 4.18 5.51 15.37; Al16 2.01 2.65 13.17; As20 4.00 6.95 13.37; C73 1.78 2.97 16.83; Br74 3.98 6.72 17.30; Br75 3.42 1.96 17.15; Br76 1.40 4.06 18.36; Br77 0.21 1.56 16.89"}, "run_times": ["relaxations with the learned potential PET-MAD and D3(BJ) (72 atoms): 16 s on 8 vCPUs (AMD EPYC).", "search for the step's paths with the learned potential PET-MAD and D3(BJ), 2 runs (77 atoms): 4,703 to 5,636 s each on 16 vCPUs (AMD EPYC, Intel Xeon).", "r²SCAN+rVV10 relaxation in our DFT code, with the learned potential PET-MAD choosing the steps, 8 runs (72 to 77 atoms): 48 to 151 s each on 16 vCPUs (AMD EPYC, Intel Xeon).", "r²SCAN+rVV10 single point in our DFT code, with a search for lower electronic states, 8 runs (72 to 77 atoms): 77 to 319 s each on 16 vCPUs (AMD EPYC, Intel Xeon).", "r²SCAN+rVV10 relaxation of a molecule in our DFT code, with the learned potential PET-MAD choosing the steps (5 atoms): 15 s on 8 vCPUs (AMD EPYC).", "r²SCAN+rVV10 single point of a molecule in our DFT code, with a search for lower electronic states (5 atoms): 13 s on 8 vCPUs (AMD EPYC).", "r²SCAN+rVV10 search for saddles and their ends in our DFT code, with the learned potential PET-MAD choosing the steps, 2 runs (77 atoms): 2,336 to 7,231 s each on 16 vCPUs (AMD EPYC).", "search for the lowest product with the learned potential PET-MAD and D3(BJ) (77 atoms): 191 s on 16 vCPUs (AMD EPYC).", "rev-vdW-DF2 single point of a molecule in our DFT code, with a search for lower electronic states (5 atoms): 54 s on 8 vCPUs (Intel Xeon).", "RPBE single point of a molecule in our DFT code, with a search for lower electronic states (5 atoms): 26 s on 8 vCPUs (Intel Xeon).", "HSE06-D3(BJ) single point of a molecule in our DFT code, with a search for lower electronic states (5 atoms): 25 s on 8 vCPUs (AMD EPYC 9755).", "ωB97M-V single point of a molecule in our DFT code, with a search for lower electronic states (5 atoms): 89 s on 8 vCPUs (AMD EPYC 9755).", "rev-vdW-DF2 single point in our DFT code, with a search for lower electronic states, 4 runs (72 to 77 atoms): 54 to 158 s each on 16 vCPUs (AMD EPYC, Intel Xeon).", "RPBE single point in our DFT code, with a search for lower electronic states, 4 runs (72 to 77 atoms): 41 to 133 s each on 16 vCPUs (AMD EPYC, Intel Xeon).", "HSE06-D3(BJ) single point in our DFT code, with a search for lower electronic states (72 atoms): 22 s on one H200.", "ωB97M-V single point in our DFT code, with a search for lower electronic states (72 atoms): 50 s on one H200.", "HSE06-D3(BJ) single point in our DFT code, with a search for lower electronic states, 2 runs (77 atoms): 567 to 639 s each on 16 vCPUs (AMD EPYC, Intel Xeon).", "ωB97M-V single point in our DFT code, with a search for lower electronic states (77 atoms): 2,180 s on 16 vCPUs (AMD EPYC).", "r²SCAN+rVV10 force constants by finite differences in our DFT code, 4 runs (72 to 77 atoms): 349 to 1,193 s each on 16 vCPUs (AMD EPYC, Intel Xeon).", "r²SCAN+rVV10 force constants by finite differences in our DFT code (5 atoms): 112 s on 8 vCPUs (AMD EPYC 9755).", "HSE06-D3(BJ) single point in our DFT code, with a search for lower electronic states (77 atoms): 19 s on one H100."]}